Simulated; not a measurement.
{"formula": "Cu2NiInS4", "space_group": "I-42m", "property": "relaxed structure and formation energy", "method": {"name": "r²SCAN", "program": "dft", "known_error": "On magnetic metals in our tests, it missed measured formation enthalpies by 0.08 eV per atom and volumes by 2% on average. Its competing phases and elements may have used any of our builds. Put on one zero, their energies agreed within 0.13 meV per atom in nine of ten, but about one magnetic run in fifty ended in another state."}, "notes": ["A learned potential took the relaxation's first steps, and DFT finished it. No distortion of lower symmetry was looked for, except any that an order of spins or orbitals brings, so the crystal may be unstable against one.", "The hull is built from a list of measured and predicted phases of these elements, in the same method. Most of those were relaxed by a learned potential and then loosely by DFT, which in a few left the potential's cell as it was.", "In our tests the cohesive energies of 22 transition metals missed by 0.4 eV per atom on average, and a compound carries its elements' errors in proportion.", "The states at the Fermi level are averaged over about 0.1 eV.", "Our list of phases has no other structure of this formula, so none was compared.", "Without a U, r²SCAN can turn an insulating sulfide or selenide with moments into a metal, as r²SCAN did GaV₄S₈ in our tests, though most such metals had no gap in HSE06 either.", "r²SCAN can give a metal moments that are too large, or that the real one lacks, and can choose the wrong order."], "caution": "Some of these results are doubtful; see the notes after them.", "structure": {"cell": {"a": 5.369, "c": 10.554}, "sites": [["Cu", "4d", 0, 0.5, 0.25], ["Ni", "2a", 0, 0, 0], ["In", "2b", 0, 0, 0.5], ["S", "8i", 0.2281, 0.2281, 0.1321]], "relaxed_in": "r²SCAN", "before_relaxation": {"source": "a calculated one from the Alexandria database", "space_group": "I-42m", "cell": {"a": 5.364, "c": 10.686}, "sites": [["Cu", "4d", 0, 0.5, 0.25], ["Ni", "2a", 0, 0, 0], ["In", "2b", 0, 0, 0.5], ["S", "8i", 0.2244, 0.2244, 0.1318]]}}, "values": {"formation_energy_eV_per_atom": -0.499, "energy_above_hull_meV_per_atom": 23, "cohesive_energy_eV_per_atom": 3.83, "band_gap_eV": 0.0, "states_at_fermi_level_per_eV_per_atom": 0.24, "unenhanced_sommerfeld_coefficient_mJ_per_K2_per_mol_of_atoms": 0.57, "density_g_per_cm3": 4.68, "volume_Å3_per_atom": 19.02, "magnetic_order": "antiferromagnetic", "kind_of_order_is_decided_in_this_method": true, "net_moment_μB_per_formula_unit": 0.0, "dimensions_of_bonding": 3, "is_polar": false, "nearest_neighbours_Å": {"Ni–S": 2.22, "Cu–S": 2.28, "In–S": 2.49}, "neighbours": {"Cu": "4 S at 2.28 Å [CuS₄ tetrahedron, angles 107 to 114°]", "Ni": "4 S at 2.22 Å [NiS₄ tetrahedron, angles 102 to 113°]", "In": "4 S at 2.49 Å [InS₄ tetrahedron]", "S": "1 Ni at 2.22 Å, 2 Cu at 2.28 Å and 1 In at 2.49 Å"}, "shortest_distances_of_other_pairs_Å": {"Cu–Ni": 3.76, "Cu–In": 3.76, "Cu–Cu": 3.8, "Ni–In": 3.8}, "lowest_mixture_of_other_formulas": [{"formula": "Cu2InS3", "space_group": "Fdd2", "share_of_atoms": 0.75, "formation_energy_eV_per_atom": -0.535, "structure_is_from": "Alexandria"}, {"formula": "NiS", "space_group": "P6_3/mmc", "share_of_atoms": 0.25, "formation_energy_eV_per_atom": -0.486}], "energy_above_that_mixture_meV_per_atom": 23}, "notes_on_the_results": {"notes": ["Through its 4 S, Cu shares corners with 4 Cu (Cu–S–Cu 113°), 4 Ni and 4 In. Through its 4 S, Ni shares corners with 8 Cu and 4 In. Through its 4 S, In shares corners with 8 Cu and 4 Ni.", "The formation energy is relative to fcc Cu, ferromagnetic fcc Ni, tetragonal In and orthorhombic S₈.", "The Ni ions lie on a symmetry axis and, by a rough count from the net moment, may have their d level partly filled. Uniform strains that split it led to no clearly lower state, but no run started from a Jahn–Teller distortion that alternates from ion to ion. So r²SCAN could have missed a gap that needs such a distortion, or an order of the orbitals or charges.", "It has no gap, as the valence and conduction bands overlap, by at least 0.21 eV."]}, "run_times": {"relaxation_and_ground_state": ["The learned potential PET-OMat, first guess at the structure, which DFT may not use (8 atoms): 9 s on 4 vCPUs (AMD EPYC).", "r²SCAN single point, 9 runs: from 8 s (8 atoms, 200 k-points, light settings) to 36 s (8 atoms, 600 k-points, spin-polarised) on 4 vCPUs (AMD EPYC), summing to 2.6 min.", "r²SCAN single point, 3 runs (16 atoms, spin-polarised): from 17 s (128 k-points, light settings) to 27 s (294 k-points) on 16 vCPUs (AMD EPYC), summing to 66 s.", "r²SCAN relaxation, 5 runs (spin-polarised): from 14 s (8 atoms, 245 k-points, 6 steps) to 39 s (16 atoms, 144 k-points, 8 steps) on 16 vCPUs (AMD EPYC), summing to 2.4 min.", "r²SCAN single point with band energies, 4 runs (16 atoms, 294 k-points, spin-polarised): from 17 s (bands at 13 k-points) to 59 s (bands at 258 k-points) on 16 vCPUs (AMD EPYC), summing to 2.5 min.", "Together these used 1.8 vCPU-hours."]}}